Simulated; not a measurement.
{"formula": "LaZnB5O10", "space_group": "P2_1/c", "property": "infrared spectrum", "method": {"name": "r²SCAN, from the harmonic vibrations at Γ and the Born charges", "program": "dft", "known_error": "In our tests of r²SCAN on 200 measured infrared and Raman lines of 41 crystals, half of the frequencies were within 1.6% and nine in ten within 7%, soft ones worst, but no intensity was compared with a measurement."}, "notes": ["By symmetry, the optical modes are 51Ag + 51Bg, seen in Raman spectra alone; and 50Au + 49Bu, seen in infrared spectra alone.", "Only a few kinds of bond are examined in naming a mode's motion, so it may also stretch others.", "The lines are at their harmonic, transverse frequencies. Stability away from Γ wasn't calculated. Intensities are areas, averaged over directions and for a mole of the formula as it's written. A relative one has the largest as 100, and is null where symmetry forbids the line. Brackets give the direction of the field that is absorbed. Only the main shares of the kinetic energy are given.", "The remaining notes are on the crystal's structure and ground state.", "The gap in r²SCAN is typically 20 to 30% too narrow, by our tests."], "caution": "Some of these results are doubtful; see the notes after them.", "values": {"infrared_active_lines": 99, "strongest_line_cm-1": 884, "its_intensity_km_per_mol": 1490, "total_intensity_km_per_mol": 15883, "highest_polar_longitudinal_frequency_cm-1": 1466, "lines": [{"frequency_cm-1": 88, "symmetry": "Ag", "relative_intensity": null, "raman_active": true, "kinetic_energy": "La 67%, O 25%"}, {"frequency_cm-1": 93, "symmetry": "Au (∥ b)", "relative_intensity": 0, "raman_active": false, "kinetic_energy": "Zn 61%, La 30%"}, {"frequency_cm-1": 94, "symmetry": "Bg", "relative_intensity": null, "raman_active": true, "kinetic_energy": "Zn 58%, La 36%"}, {"frequency_cm-1": 99, "symmetry": "Ag", "relative_intensity": null, "raman_active": true, "kinetic_energy": "Zn 58%, La 28%"}, {"frequency_cm-1": 103, "symmetry": "Ag", "relative_intensity": null, "raman_active": true, "kinetic_energy": "La 73%"}, {"frequency_cm-1": 108, "symmetry": "Au (∥ b)", "relative_intensity": 0, "raman_active": false, "kinetic_energy": "Zn 33%, La 30%, O 30%"}, {"frequency_cm-1": 109, "symmetry": "Bu (⊥ b)", "relative_intensity": 6, "raman_active": false, "kinetic_energy": "Zn 59%, La 24%"}, {"frequency_cm-1": 110, "symmetry": "Bg", "relative_intensity": null, "raman_active": true, "kinetic_energy": "La 64%, O 18%"}, {"frequency_cm-1": 119, "symmetry": "Ag", "relative_intensity": null, "raman_active": true, "kinetic_energy": "La 51%, Zn 32%"}, {"frequency_cm-1": 119, "symmetry": "Au (∥ b)", "relative_intensity": 0, "raman_active": false, "kinetic_energy": "La 88%"}, {"frequency_cm-1": 126, "symmetry": "Au (∥ b)", "relative_intensity": 0, "raman_active": false, "kinetic_energy": "Zn 54%, La 28%"}, {"frequency_cm-1": 130, "symmetry": "Bu (⊥ b)", "relative_intensity": 2, "raman_active": false, "kinetic_energy": "Zn 59%, O 20%, La 17%"}, {"frequency_cm-1": 132, "symmetry": "Ag", "relative_intensity": null, "raman_active": true, "kinetic_energy": "Zn 53%, La 22%, O 21%"}, {"frequency_cm-1": 138, "symmetry": "Bg", "relative_intensity": null, "raman_active": true, "kinetic_energy": "O 39%, La 31%, Zn 22%"}, {"frequency_cm-1": 144, "symmetry": "Bu (⊥ b)", "relative_intensity": 5, "raman_active": false, "kinetic_energy": "Zn 35%, La 31%, O 25%"}, {"frequency_cm-1": 146, "symmetry": "Au (∥ b)", "relative_intensity": 0, "raman_active": false, "kinetic_energy": "La 56%, Zn 28%"}, {"frequency_cm-1": 149, "symmetry": "Bg", "relative_intensity": null, "raman_active": true, "kinetic_energy": "Zn 57%, O 21%, La 17%"}, {"frequency_cm-1": 153, "symmetry": "Ag", "relative_intensity": null, "raman_active": true, "kinetic_energy": "O 48%, Zn 27%"}, {"frequency_cm-1": 155, "symmetry": "Bg", "relative_intensity": null, "raman_active": true, "kinetic_energy": "La 49%, Zn 24%, O 24%"}, {"frequency_cm-1": 157, "symmetry": "Bu (⊥ b)", "relative_intensity": 3, "raman_active": false, "kinetic_energy": "Zn 33%, O 32%, La 25%"}, {"frequency_cm-1": 162, "symmetry": "Bu (⊥ b)", "relative_intensity": 6, "raman_active": false, "kinetic_energy": "La 55%, O 22%, Zn 16%"}, {"frequency_cm-1": 167, "symmetry": "Au (∥ b)", "relative_intensity": 0, "raman_active": false, "kinetic_energy": "O 60%, Zn 24%"}, {"frequency_cm-1": 170, "symmetry": "Bu (⊥ b)", "relative_intensity": 6, "raman_active": false, "kinetic_energy": "O 63%"}, {"frequency_cm-1": 175, "symmetry": "Ag", "relative_intensity": null, "raman_active": true, "kinetic_energy": "O 54%, La 21%, Zn 21%"}, {"frequency_cm-1": 176, "symmetry": "Bg", "relative_intensity": null, "raman_active": true, "kinetic_energy": "O 63%, Zn 19%"}, {"frequency_cm-1": 179, "symmetry": "Ag", "relative_intensity": null, "raman_active": true, "kinetic_energy": "O 65%, Zn 22%"}, {"frequency_cm-1": 181, "symmetry": "Bg", "relative_intensity": null, "raman_active": true, "kinetic_energy": "Zn 46%, La 28%, O 22%"}, {"frequency_cm-1": 189, "symmetry": "Au (∥ b)", "relative_intensity": 2, "raman_active": false, "kinetic_energy": "O 65%"}, {"frequency_cm-1": 198, "symmetry": "Ag", "relative_intensity": null, "raman_active": true, "kinetic_energy": "O 68%, Zn 17%"}, {"frequency_cm-1": 198, "symmetry": "Bg", "relative_intensity": null, "raman_active": true, "kinetic_energy": "O 79%"}, {"frequency_cm-1": 200, "symmetry": "Bu (⊥ b)", "relative_intensity": 9, "raman_active": false, "kinetic_energy": "O 72%"}, {"frequency_cm-1": 202, "symmetry": "Au (∥ b)", "relative_intensity": 0, "raman_active": false, "kinetic_energy": "O 83%"}, {"frequency_cm-1": 206, "symmetry": "Bu (⊥ b)", "relative_intensity": 12, "raman_active": false, "kinetic_energy": "O 50%, La 28%"}, {"frequency_cm-1": 211, "symmetry": "Au (∥ b)", "relative_intensity": 20, "raman_active": false, "kinetic_energy": "O 47%, Zn 38%"}, {"frequency_cm-1": 216, "symmetry": "Bg", "relative_intensity": null, "raman_active": true, "kinetic_energy": "O 45%, La 35%"}, {"frequency_cm-1": 219, "symmetry": "Ag", "relative_intensity": null, "raman_active": true, "kinetic_energy": "O 71%, B 18%"}, {"frequency_cm-1": 219, "symmetry": "Bg", "relative_intensity": null, "raman_active": true, "kinetic_energy": "O 79%"}, {"frequency_cm-1": 229, "symmetry": "Bg", "relative_intensity": null, "raman_active": true, "kinetic_energy": "O 71%, B 18%"}, {"frequency_cm-1": 230, "symmetry": "Au (∥ b)", "relative_intensity": 0, "raman_active": false, "kinetic_energy": "O 79%"}, {"frequency_cm-1": 232, "symmetry": "Ag", "relative_intensity": null, "raman_active": true, "kinetic_energy": "O 59%, Zn 27%"}, {"frequency_cm-1": 232, "symmetry": "Bu (⊥ b)", "relative_intensity": 2, "raman_active": false, "kinetic_energy": "O 80%"}, {"frequency_cm-1": 246, "symmetry": "Bu (⊥ b)", "relative_intensity": 5, "raman_active": false, "kinetic_energy": "O 73%, La 15%"}, {"frequency_cm-1": 246, "symmetry": "Au (∥ b)", "relative_intensity": 0, "raman_active": false, "kinetic_energy": "O 80%, B 17%"}, {"frequency_cm-1": 247, "symmetry": "Bg", "relative_intensity": null, "raman_active": true, "kinetic_energy": "O 70%"}, {"frequency_cm-1": 249, "symmetry": "Ag", "relative_intensity": null, "raman_active": true, "kinetic_energy": "O 83%"}, {"frequency_cm-1": 256, "symmetry": "Bg", "relative_intensity": null, "raman_active": true, "kinetic_energy": "O 80%"}, {"frequency_cm-1": 263, "symmetry": "Bu (⊥ b)", "relative_intensity": 0, "raman_active": false, "kinetic_energy": "O 72%, Zn 16%"}, {"frequency_cm-1": 268, "symmetry": "Au (∥ b)", "relative_intensity": 4, "raman_active": false, "kinetic_energy": "O 86%"}, {"frequency_cm-1": 271, "symmetry": "Ag", "relative_intensity": null, "raman_active": true, "kinetic_energy": "O 79%, B 19%"}, {"frequency_cm-1": 280, "symmetry": "Ag", "relative_intensity": null, "raman_active": true, "kinetic_energy": "O 86%"}, {"frequency_cm-1": 296, "symmetry": "Bg", "relative_intensity": null, "raman_active": true, "kinetic_energy": "O 79%, B 20%"}, {"frequency_cm-1": 299, "symmetry": "Au (∥ b)", "relative_intensity": 0, "raman_active": false, "kinetic_energy": "O 81%, B 16%"}, {"frequency_cm-1": 301, "symmetry": "Bu (⊥ b)", "relative_intensity": 0, "raman_active": false, "kinetic_energy": "O 92%"}, {"frequency_cm-1": 306, "symmetry": "Ag", "relative_intensity": null, "raman_active": true, "kinetic_energy": "O 88%"}, {"frequency_cm-1": 307, "symmetry": "Bg", "relative_intensity": null, "raman_active": true, "kinetic_energy": "O 80%"}, {"frequency_cm-1": 309, "symmetry": "Ag", "relative_intensity": null, "raman_active": true, "kinetic_energy": "O 88%"}, {"frequency_cm-1": 313, "symmetry": "Au (∥ b)", "relative_intensity": 2, "raman_active": false, "kinetic_energy": "O 87%"}, {"frequency_cm-1": 318, "symmetry": "Bg", "relative_intensity": null, "raman_active": true, "kinetic_energy": "O 88%"}, {"frequency_cm-1": 318, "symmetry": "Bu (⊥ b)", "relative_intensity": 2, "raman_active": false, "kinetic_energy": "O 87%"}, {"frequency_cm-1": 325, "symmetry": "Ag", "relative_intensity": null, "raman_active": true, "kinetic_energy": "O 79%, B 16%"}, {"frequency_cm-1": 330, "symmetry": "Bg", "relative_intensity": null, "raman_active": true, "kinetic_energy": "O 88%"}, {"frequency_cm-1": 335, "symmetry": "Au (∥ b)", "relative_intensity": 0, "raman_active": false, "kinetic_energy": "O 84%"}, {"frequency_cm-1": 345, "symmetry": "Bu (⊥ b)", "relative_intensity": 2, "raman_active": false, "kinetic_energy": "O 83%"}, {"frequency_cm-1": 353, "symmetry": "Au (∥ b)", "relative_intensity": 0, "raman_active": false, "kinetic_energy": "O 81%, B 17%"}, {"frequency_cm-1": 354, "symmetry": "Bu (⊥ b)", "relative_intensity": 0, "raman_active": false, "kinetic_energy": "O 83%, B 16%"}, {"frequency_cm-1": 359, "symmetry": "Au (∥ b)", "relative_intensity": 0, "raman_active": false, "kinetic_energy": "O 88%"}, {"frequency_cm-1": 363, "symmetry": "Ag", "relative_intensity": null, "raman_active": true, "kinetic_energy": "O 87%"}, {"frequency_cm-1": 364, "symmetry": "Bg", "relative_intensity": null, "raman_active": true, "kinetic_energy": "O 91%"}, {"frequency_cm-1": 385, "symmetry": "Bu (⊥ b)", "relative_intensity": 5, "raman_active": false, "kinetic_energy": "O 90%"}, {"frequency_cm-1": 388, "symmetry": "Au (∥ b)", "relative_intensity": 0, "raman_active": false, "kinetic_energy": "O 91%"}, {"frequency_cm-1": 388, "symmetry": "Bu (⊥ b)", "relative_intensity": 2, "raman_active": false, "kinetic_energy": "O 93%"}, {"frequency_cm-1": 402, "symmetry": "Ag", "relative_intensity": null, "raman_active": true, "kinetic_energy": "O 93%"}, {"frequency_cm-1": 407, "symmetry": "Bg", "relative_intensity": null, "raman_active": true, "kinetic_energy": "O 88%"}, {"frequency_cm-1": 409, "symmetry": "Ag", "relative_intensity": null, "raman_active": true, "kinetic_energy": "O 90%"}, {"frequency_cm-1": 414, "symmetry": "Au (∥ b)", "relative_intensity": 0, "raman_active": false, "kinetic_energy": "O 92%"}, {"frequency_cm-1": 418, "symmetry": "Bg", "relative_intensity": null, "raman_active": true, "kinetic_energy": "O 91%"}, {"frequency_cm-1": 421, "symmetry": "Bu (⊥ b)", "relative_intensity": 2, "raman_active": false, "kinetic_energy": "O 93%"}, {"frequency_cm-1": 433, "symmetry": "Au (∥ b)", "relative_intensity": 1, "raman_active": false, "kinetic_energy": "O 90%"}, {"frequency_cm-1": 436, "symmetry": "Bu (⊥ b)", "relative_intensity": 0, "raman_active": false, "kinetic_energy": "O 85%"}, {"frequency_cm-1": 439, "symmetry": "Bg", "relative_intensity": null, "raman_active": true, "kinetic_energy": "O 90%"}, {"frequency_cm-1": 443, "symmetry": "Ag", "relative_intensity": null, "raman_active": true, "kinetic_energy": "O 94%"}, {"frequency_cm-1": 451, "symmetry": "Au (∥ b)", "relative_intensity": 0, "raman_active": false, "kinetic_energy": "O 85%"}, {"frequency_cm-1": 453, "symmetry": "Bg", "relative_intensity": null, "raman_active": true, "kinetic_energy": "O 91%"}, {"frequency_cm-1": 460, "symmetry": "Ag", "relative_intensity": null, "raman_active": true, "kinetic_energy": "O 89%"}, {"frequency_cm-1": 460, "symmetry": "Bu (⊥ b)", "relative_intensity": 7, "raman_active": false, "kinetic_energy": "O 89%"}, {"frequency_cm-1": 465, "symmetry": "Bu (⊥ b)", "relative_intensity": 0, "raman_active": false, "kinetic_energy": "O 91%"}, {"frequency_cm-1": 489, "symmetry": "Au (∥ b)", "relative_intensity": 1, "raman_active": false, "kinetic_energy": "O 93%"}, {"frequency_cm-1": 496, "symmetry": "Bg", "relative_intensity": null, "raman_active": true, "kinetic_energy": "O 84%, B 15%"}, {"frequency_cm-1": 499, "symmetry": "Ag", "relative_intensity": null, "raman_active": true, "kinetic_energy": "O 84%, B 16%"}, {"frequency_cm-1": 507, "symmetry": "Au (∥ b)", "relative_intensity": 0, "raman_active": false, "kinetic_energy": "O 86%"}, {"frequency_cm-1": 513, "symmetry": "Bu (⊥ b)", "relative_intensity": 2, "raman_active": false, "kinetic_energy": "O 82%, B 18%"}, {"frequency_cm-1": 513, "symmetry": "Bg", "relative_intensity": null, "raman_active": true, "kinetic_energy": "O 82%, B 17%"}, {"frequency_cm-1": 518, "symmetry": "Ag", "relative_intensity": null, "raman_active": true, "kinetic_energy": "O 80%, B 20%"}, {"frequency_cm-1": 529, "symmetry": "Au (∥ b)", "relative_intensity": 0, "raman_active": false, "kinetic_energy": "O 79%, B 21%"}, {"frequency_cm-1": 529, "symmetry": "Bu (⊥ b)", "relative_intensity": 0, "raman_active": false, "kinetic_energy": "O 80%, B 20%"}, {"frequency_cm-1": 530, "symmetry": "Ag", "relative_intensity": null, "raman_active": true, "kinetic_energy": "O 81%, B 19%"}, {"frequency_cm-1": 544, "symmetry": "Bg", "relative_intensity": null, "raman_active": true, "kinetic_energy": "O 79%, B 21%"}, {"frequency_cm-1": 552, "symmetry": "Ag", "relative_intensity": null, "raman_active": true, "kinetic_energy": "O 76%, B 24%"}, {"frequency_cm-1": 563, "symmetry": "Ag", "relative_intensity": null, "raman_active": true, "kinetic_energy": "O 75%, B 25%"}, {"frequency_cm-1": 569, "symmetry": "Bg", "relative_intensity": null, "raman_active": true, "kinetic_energy": "O 73%, B 26%"}, {"frequency_cm-1": 573, "symmetry": "Au (∥ b)", "relative_intensity": 0, "raman_active": false, "kinetic_energy": "O 83%, B 17%"}, {"frequency_cm-1": 575, "symmetry": "Bu (⊥ b)", "relative_intensity": 3, "raman_active": false, "kinetic_energy": "O 82%, B 18%"}, {"frequency_cm-1": 578, "symmetry": "Bu (⊥ b)", "relative_intensity": 1, "raman_active": false, "kinetic_energy": "O 74%, B 26%"}, {"frequency_cm-1": 602, "symmetry": "Au (∥ b)", "relative_intensity": 20, "raman_active": false, "kinetic_energy": "O 58%, B 42%"}, {"frequency_cm-1": 604, "symmetry": "Bg", "relative_intensity": null, "raman_active": true, "kinetic_energy": "O 63%, B 36%"}, {"frequency_cm-1": 607, "symmetry": "Ag", "relative_intensity": null, "raman_active": true, "kinetic_energy": "O 68%, B 32%"}, {"frequency_cm-1": 621, "symmetry": "Bg", "relative_intensity": null, "raman_active": true, "kinetic_energy": "O 54%, B 46%"}, {"frequency_cm-1": 623, "symmetry": "Au (∥ b)", "relative_intensity": 1, "raman_active": false, "kinetic_energy": "O 77%, B 23%"}, {"frequency_cm-1": 630, "symmetry": "Bu (⊥ b)", "relative_intensity": 8, "raman_active": false, "kinetic_energy": "B 54%, O 46%"}, {"frequency_cm-1": 634, "symmetry": "Au (∥ b)", "relative_intensity": 5, "raman_active": false, "kinetic_energy": "O 66%, B 34%"}, {"frequency_cm-1": 639, "symmetry": "Bu (⊥ b)", "relative_intensity": 2, "raman_active": false, "kinetic_energy": "O 60%, B 40%"}, {"frequency_cm-1": 642, "symmetry": "Au (∥ b)", "relative_intensity": 4, "raman_active": false, "kinetic_energy": "B 50%, O 50%"}, {"frequency_cm-1": 650, "symmetry": "Ag", "relative_intensity": null, "raman_active": true, "kinetic_energy": "B 64%, O 36%"}, {"frequency_cm-1": 652, "symmetry": "Bg", "relative_intensity": null, "raman_active": true, "kinetic_energy": "O 77%, B 23%"}, {"frequency_cm-1": 657, "symmetry": "Bg", "relative_intensity": null, "raman_active": true, "kinetic_energy": "O 73%, B 27%"}, {"frequency_cm-1": 666, "symmetry": "Bu (⊥ b)", "relative_intensity": 0, "raman_active": false, "kinetic_energy": "O 69%, B 31%"}, {"frequency_cm-1": 669, "symmetry": "Au (∥ b)", "relative_intensity": 0, "raman_active": false, "kinetic_energy": "O 62%, B 38%"}, {"frequency_cm-1": 674, "symmetry": "Ag", "relative_intensity": null, "raman_active": true, "kinetic_energy": "O 65%, B 35%"}, {"frequency_cm-1": 674, "symmetry": "Bg", "relative_intensity": null, "raman_active": true, "kinetic_energy": "B 58%, O 42%"}, {"frequency_cm-1": 693, "symmetry": "Bg", "relative_intensity": null, "raman_active": true, "kinetic_energy": "O 55%, B 45%"}, {"frequency_cm-1": 695, "symmetry": "Bu (⊥ b)", "relative_intensity": 14, "raman_active": false, "kinetic_energy": "B 68%, O 32%"}, {"frequency_cm-1": 698, "symmetry": "Ag", "relative_intensity": null, "raman_active": true, "kinetic_energy": "O 52%, B 48%"}, {"frequency_cm-1": 699, "symmetry": "Bu (⊥ b)", "relative_intensity": 7, "raman_active": false, "kinetic_energy": "O 74%, B 26%"}, {"frequency_cm-1": 700, "symmetry": "Au (∥ b)", "relative_intensity": 2, "raman_active": false, "kinetic_energy": "B 64%, O 36%"}, {"frequency_cm-1": 712, "symmetry": "Ag", "relative_intensity": null, "raman_active": true, "kinetic_energy": "O 59%, B 41%"}, {"frequency_cm-1": 721, "symmetry": "Bg", "relative_intensity": null, "raman_active": true, "kinetic_energy": "O 55%, B 45%"}, {"frequency_cm-1": 722, "symmetry": "Bu (⊥ b)", "relative_intensity": 4, "raman_active": false, "kinetic_energy": "O 73%, B 27%"}, {"frequency_cm-1": 728, "symmetry": "Au (∥ b)", "relative_intensity": 3, "raman_active": false, "kinetic_energy": "O 86%"}, {"frequency_cm-1": 744, "symmetry": "Bu (⊥ b)", "relative_intensity": 5, "raman_active": false, "kinetic_energy": "O 88%"}, {"frequency_cm-1": 745, "symmetry": "Bg", "relative_intensity": null, "raman_active": true, "kinetic_energy": "O 91%"}, {"frequency_cm-1": 748, "symmetry": "Au (∥ b)", "relative_intensity": 0, "raman_active": false, "kinetic_energy": "O 92%"}, {"frequency_cm-1": 752, "symmetry": "Ag", "relative_intensity": null, "raman_active": true, "kinetic_energy": "O 89%"}, {"frequency_cm-1": 760, "symmetry": "Bg", "relative_intensity": null, "raman_active": true, "kinetic_energy": "O 86%"}, {"frequency_cm-1": 765, "symmetry": "Ag", "relative_intensity": null, "raman_active": true, "kinetic_energy": "O 78%, B 22%"}, {"frequency_cm-1": 768, "symmetry": "Au (∥ b)", "relative_intensity": 1, "raman_active": false, "kinetic_energy": "O 63%, B 37%"}, {"frequency_cm-1": 786, "symmetry": "Bu (⊥ b)", "relative_intensity": 0, "raman_active": false, "kinetic_energy": "O 88%"}, {"frequency_cm-1": 796, "symmetry": "Ag", "relative_intensity": null, "raman_active": true, "kinetic_energy": "O 74%, B 26%"}, {"frequency_cm-1": 798, "symmetry": "Ag", "relative_intensity": null, "raman_active": true, "kinetic_energy": "O 69%, B 31%"}, {"frequency_cm-1": 829, "symmetry": "Bu (⊥ b)", "relative_intensity": 6, "raman_active": false, "kinetic_energy": "O 62%, B 38%", "motion": "stretches B–O"}, {"frequency_cm-1": 844, "symmetry": "Au (∥ b)", "relative_intensity": 5, "raman_active": false, "kinetic_energy": "O 65%, B 35%"}, {"frequency_cm-1": 844, "symmetry": "Bg", "relative_intensity": null, "raman_active": true, "kinetic_energy": "O 52%, B 48%", "motion": "stretches B–O"}, {"frequency_cm-1": 851, "symmetry": "Ag", "relative_intensity": null, "raman_active": true, "kinetic_energy": "B 50%, O 50%", "motion": "stretches B–O"}, {"frequency_cm-1": 863, "symmetry": "Au (∥ b)", "relative_intensity": 2, "raman_active": false, "kinetic_energy": "O 54%, B 46%", "motion": "stretches B–O"}, {"frequency_cm-1": 872, "symmetry": "Bu (⊥ b)", "relative_intensity": 52, "raman_active": false, "kinetic_energy": "B 53%, O 47%", "motion": "stretches B–O"}, {"frequency_cm-1": 879, "symmetry": "Ag", "relative_intensity": null, "raman_active": true, "kinetic_energy": "B 54%, O 46%", "motion": "stretches B–O"}, {"frequency_cm-1": 880, "symmetry": "Bg", "relative_intensity": null, "raman_active": true, "kinetic_energy": "B 50%, O 49%", "motion": "stretches B–O"}, {"frequency_cm-1": 884, "symmetry": "Bu (⊥ b)", "relative_intensity": 100, "raman_active": false, "kinetic_energy": "B 58%, O 42%", "motion": "stretches B–O"}, {"frequency_cm-1": 885, "symmetry": "Au (∥ b)", "relative_intensity": 91, "raman_active": false, "kinetic_energy": "B 60%, O 40%", "motion": "stretches B–O"}, {"frequency_cm-1": 890, "symmetry": "Ag", "relative_intensity": null, "raman_active": true, "kinetic_energy": "B 58%, O 42%", "motion": "stretches B–O"}, {"frequency_cm-1": 900, "symmetry": "Bg", "relative_intensity": null, "raman_active": true, "kinetic_energy": "O 50%, B 50%", "motion": "stretches B–O"}, {"frequency_cm-1": 900, "symmetry": "Bu (⊥ b)", "relative_intensity": 9, "raman_active": false, "kinetic_energy": "O 54%, B 46%", "motion": "stretches B–O"}, {"frequency_cm-1": 912, "symmetry": "Au (∥ b)", "relative_intensity": 12, "raman_active": false, "kinetic_energy": "O 51%, B 49%", "motion": "stretches B–O"}, {"frequency_cm-1": 915, "symmetry": "Ag", "relative_intensity": null, "raman_active": true, "kinetic_energy": "B 61%, O 39%", "motion": "stretches B–O"}, {"frequency_cm-1": 919, "symmetry": "Bg", "relative_intensity": null, "raman_active": true, "kinetic_energy": "O 59%, B 41%", "motion": "stretches B–O"}, {"frequency_cm-1": 920, "symmetry": "Bu (⊥ b)", "relative_intensity": 59, "raman_active": false, "kinetic_energy": "B 61%, O 39%", "motion": "stretches B–O"}, {"frequency_cm-1": 938, "symmetry": "Au (∥ b)", "relative_intensity": 17, "raman_active": false, "kinetic_energy": "B 51%, O 49%", "motion": "stretches B–O"}, {"frequency_cm-1": 955, "symmetry": "Bu (⊥ b)", "relative_intensity": 57, "raman_active": false, "kinetic_energy": "B 56%, O 44%", "motion": "stretches B–O"}, {"frequency_cm-1": 956, "symmetry": "Bg", "relative_intensity": null, "raman_active": true, "kinetic_energy": "O 61%, B 39%", "motion": "stretches B–O"}, {"frequency_cm-1": 956, "symmetry": "Ag", "relative_intensity": null, "raman_active": true, "kinetic_energy": "O 66%, B 34%", "motion": "stretches B–O"}, {"frequency_cm-1": 957, "symmetry": "Ag", "relative_intensity": null, "raman_active": true, "kinetic_energy": "O 53%, B 47%", "motion": "stretches B–O"}, {"frequency_cm-1": 961, "symmetry": "Au (∥ b)", "relative_intensity": 15, "raman_active": false, "kinetic_energy": "O 60%, B 40%", "motion": "stretches B–O"}, {"frequency_cm-1": 962, "symmetry": "Bg", "relative_intensity": null, "raman_active": true, "kinetic_energy": "O 79%, B 21%", "motion": "stretches B–O"}, {"frequency_cm-1": 969, "symmetry": "Bu (⊥ b)", "relative_intensity": 2, "raman_active": false, "kinetic_energy": "O 54%, B 46%", "motion": "stretches B–O"}, {"frequency_cm-1": 974, "symmetry": "Au (∥ b)", "relative_intensity": 5, "raman_active": false, "kinetic_energy": "B 57%, O 43%", "motion": "stretches B–O"}, {"frequency_cm-1": 989, "symmetry": "Bu (⊥ b)", "relative_intensity": 7, "raman_active": false, "kinetic_energy": "O 63%, B 37%", "motion": "stretches B–O"}, {"frequency_cm-1": 995, "symmetry": "Bg", "relative_intensity": null, "raman_active": true, "kinetic_energy": "B 76%, O 24%", "motion": "stretches B–O"}, {"frequency_cm-1": 1000, "symmetry": "Au (∥ b)", "relative_intensity": 2, "raman_active": false, "kinetic_energy": "O 67%, B 33%", "motion": "stretches B–O"}, {"frequency_cm-1": 1007, "symmetry": "Ag", "relative_intensity": null, "raman_active": true, "kinetic_energy": "B 75%, O 25%", "motion": "stretches B–O"}, {"frequency_cm-1": 1018, "symmetry": "Bg", "relative_intensity": null, "raman_active": true, "kinetic_energy": "B 68%, O 32%", "motion": "stretches B–O"}, {"frequency_cm-1": 1028, "symmetry": "Bg", "relative_intensity": null, "raman_active": true, "kinetic_energy": "B 52%, O 48%", "motion": "stretches B–O"}, {"frequency_cm-1": 1034, "symmetry": "Au (∥ b)", "relative_intensity": 0, "raman_active": false, "kinetic_energy": "B 61%, O 39%", "motion": "stretches B–O"}, {"frequency_cm-1": 1053, "symmetry": "Ag", "relative_intensity": null, "raman_active": true, "kinetic_energy": "O 62%, B 38%", "motion": "stretches B–O"}, {"frequency_cm-1": 1057, "symmetry": "Bu (⊥ b)", "relative_intensity": 0, "raman_active": false, "kinetic_energy": "B 59%, O 41%", "motion": "stretches B–O"}, {"frequency_cm-1": 1067, "symmetry": "Au (∥ b)", "relative_intensity": 3, "raman_active": false, "kinetic_energy": "B 73%, O 27%", "motion": "stretches B–O"}, {"frequency_cm-1": 1074, "symmetry": "Bg", "relative_intensity": null, "raman_active": true, "kinetic_energy": "B 78%, O 22%", "motion": "stretches B–O"}, {"frequency_cm-1": 1075, "symmetry": "Bu (⊥ b)", "relative_intensity": 10, "raman_active": false, "kinetic_energy": "B 65%, O 34%", "motion": "stretches B–O"}, {"frequency_cm-1": 1077, "symmetry": "Ag", "relative_intensity": null, "raman_active": true, "kinetic_energy": "B 72%, O 28%", "motion": "stretches B–O"}, {"frequency_cm-1": 1095, "symmetry": "Bg", "relative_intensity": null, "raman_active": true, "kinetic_energy": "B 50%, O 50%", "motion": "stretches B–O"}, {"frequency_cm-1": 1095, "symmetry": "Ag", "relative_intensity": null, "raman_active": true, "kinetic_energy": "B 64%, O 36%", "motion": "stretches B–O"}, {"frequency_cm-1": 1097, "symmetry": "Au (∥ b)", "relative_intensity": 24, "raman_active": false, "kinetic_energy": "B 54%, O 45%", "motion": "stretches B–O"}, {"frequency_cm-1": 1100, "symmetry": "Bu (⊥ b)", "relative_intensity": 48, "raman_active": false, "kinetic_energy": "B 58%, O 42%", "motion": "stretches B–O"}, {"frequency_cm-1": 1103, "symmetry": "Ag", "relative_intensity": null, "raman_active": true, "kinetic_energy": "O 55%, B 45%", "motion": "stretches B–O"}, {"frequency_cm-1": 1123, "symmetry": "Bu (⊥ b)", "relative_intensity": 49, "raman_active": false, "kinetic_energy": "B 58%, O 42%", "motion": "stretches B–O"}, {"frequency_cm-1": 1129, "symmetry": "Au (∥ b)", "relative_intensity": 12, "raman_active": false, "kinetic_energy": "B 62%, O 37%", "motion": "stretches B–O"}, {"frequency_cm-1": 1129, "symmetry": "Bg", "relative_intensity": null, "raman_active": true, "kinetic_energy": "B 52%, O 48%", "motion": "stretches B–O"}, {"frequency_cm-1": 1282, "symmetry": "Bu (⊥ b)", "relative_intensity": 28, "raman_active": false, "kinetic_energy": "B 76%, O 24%", "motion": "stretches B–O"}, {"frequency_cm-1": 1288, "symmetry": "Au (∥ b)", "relative_intensity": 70, "raman_active": false, "kinetic_energy": "B 76%, O 24%", "motion": "stretches B–O"}, {"frequency_cm-1": 1304, "symmetry": "Ag", "relative_intensity": null, "raman_active": true, "kinetic_energy": "B 73%, O 27%", "motion": "stretches B–O"}, {"frequency_cm-1": 1305, "symmetry": "Bg", "relative_intensity": null, "raman_active": true, "kinetic_energy": "B 73%, O 27%", "motion": "stretches B–O"}, {"frequency_cm-1": 1328, "symmetry": "Ag", "relative_intensity": null, "raman_active": true, "kinetic_energy": "B 71%, O 29%", "motion": "stretches B–O"}, {"frequency_cm-1": 1336, "symmetry": "Bg", "relative_intensity": null, "raman_active": true, "kinetic_energy": "B 70%, O 30%", "motion": "stretches B–O"}, {"frequency_cm-1": 1347, "symmetry": "Bu (⊥ b)", "relative_intensity": 23, "raman_active": false, "kinetic_energy": "B 72%, O 28%", "motion": "stretches B–O"}, {"frequency_cm-1": 1347, "symmetry": "Au (∥ b)", "relative_intensity": 7, "raman_active": false, "kinetic_energy": "B 71%, O 29%", "motion": "stretches B–O"}, {"frequency_cm-1": 1373, "symmetry": "Bu (⊥ b)", "relative_intensity": 89, "raman_active": false, "kinetic_energy": "B 74%, O 26%", "motion": "stretches B–O"}, {"frequency_cm-1": 1375, "symmetry": "Ag", "relative_intensity": null, "raman_active": true, "kinetic_energy": "B 73%, O 27%", "motion": "stretches B–O"}, {"frequency_cm-1": 1380, "symmetry": "Au (∥ b)", "relative_intensity": 13, "raman_active": false, "kinetic_energy": "B 74%, O 26%", "motion": "stretches B–O"}, {"frequency_cm-1": 1389, "symmetry": "Bg", "relative_intensity": null, "raman_active": true, "kinetic_energy": "B 73%, O 27%", "motion": "stretches B–O"}, {"frequency_cm-1": 1412, "symmetry": "Bg", "relative_intensity": null, "raman_active": true, "kinetic_energy": "B 73%, O 27%", "motion": "stretches B–O"}, {"frequency_cm-1": 1415, "symmetry": "Ag", "relative_intensity": null, "raman_active": true, "kinetic_energy": "B 73%, O 27%", "motion": "stretches B–O"}, {"frequency_cm-1": 1417, "symmetry": "Bu (⊥ b)", "relative_intensity": 44, "raman_active": false, "kinetic_energy": "B 73%, O 27%", "motion": "stretches B–O"}, {"frequency_cm-1": 1462, "symmetry": "Au (∥ b)", "relative_intensity": 0, "raman_active": false, "kinetic_energy": "B 72%, O 28%", "motion": "stretches B–O"}]}, "structure": {"cell": {"a": 8.783, "b": 7.61, "c": 12.674, "beta": 131.26}, "sites": [["La", "4e", 0.0537, 0.1842, 0.2348], ["Zn", "4e", 0.4903, 0.5877, 0.8802], ["B", "4e", 0.0957, 0.6728, 0.6103], ["B", "4e", 0.1576, 0.5945, 0.0071], ["B", "4e", 0.2683, 0.0345, 0.0521], ["B", "4e", 0.3559, 0.5832, 0.2671], ["B", "4e", 0.4888, 0.1847, 0.9156], ["O", "4e", 0.0306, 0.7202, 0.9916], ["O", "4e", 0.085, 0.108, 0.9152], ["O", "4e", 0.1207, 0.5391, 0.8915], ["O", "4e", 0.2146, 0.7195, 0.2397], ["O", "4e", 0.2281, 0.5224, 0.6433], ["O", "4e", 0.3184, 0.6253, 0.5098], ["O", "4e", 0.3221, 0.5373, 0.1384], ["O", "4e", 0.3273, 0.0805, 0.8136], ["O", "4e", 0.4389, 0.1531, 0.4328], ["O", "4e", 0.44, 0.1545, 0.1276]], "relaxed_in": "r²SCAN", "starting_structure": "a measured one from the Crystallography Open Database"}, "ground_state": {"method": "r²SCAN", "program": "dft", "energy_above_hull_meV_per_atom": 0, "magnetic_order": "none"}, "notes_on_the_results": {"notes": ["The second strongest line, at 885 cm⁻¹, is 91% as strong as the strongest, so a small error could make them change places.", "The Born charges, as means over directions and each element's atoms, are 4.17 for La, 2.39 for Zn, 2.40 for B and −1.85 for O. A line's dipole needn't follow from the mean Born charges, since their principal values run from 0.86 to 3.07 for B and from −3.12 to −0.81 for O."]}, "run_times": {"this_property": ["r²SCAN DFPT Γ-point phonons, permittivity and Born charges with their ground state (68 atoms, 3×3×3 k-mesh, further k-points of its own for the field's response): 4.3 min on 16 vCPUs (AMD EPYC)."]}}